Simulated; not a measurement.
{"what": "The least recoil energy that knocks Br off a surface, as in sputtering and in the ion step of plasma atomic layer etching", "surface": "hydroxylated monoclinic HfO₂(001), with 7.6 bridging OH per nm², then modified (OH replaced by Br: 4 in the cell, or 3.8 per nm²)", "kick": "It's given to the Br atom, along the outward normal.", "series": "Other records change the material, its ending, the modifier, its coverage, the kicked atoms or the angle.", "method": "Born–Oppenheimer molecular dynamics in plane-wave PAW DFT, with r²SCAN in VASP, a cutoff of 400 eV and no dipole correction. It has Γ alone, Gaussian smearing of 0.08 eV, whose free energy it follows, and the PAW files Br, H, Hf_pv and O.", "search": "The kicked atoms are given one common velocity, and the rest start still, at 0 K. Velocity Verlet moves them on VASP's forces, with no thermostat and a time step that keeps each move under about 0.1 Å. As bonds stretch, the electrons are solved again from spin-polarised starts, and a lower state is taken. A trial near the threshold then goes back to about where that state became the lower. The energy that it still gains is added to the outward motion of the kicked atoms and their ligands. A trial ends once the leading atom has turned back, or has come clear, with whatever it carries, by 2.5 Å more than the covalent radii's sum and at least 4 Å, or by 0.8 Å less once it's over the whole slab and pulled by under 0.2 eV/Å. One that does neither in 1.6 ps or 700 steps, or that nears the slab's next image, counts as not leaving. One that is clear counts as leaving if it has energy to spare. That is its kinetic energy along the normal, less the binding that remains and the numerical drift of the total energy, of which a hot molecule, or one with atoms that weren't kicked, is charged only its rise's share. The binding comes from the slab and the fragment calculated apart, each neutral and as it stands. Kicks are tried until one that takes it off and one that doesn't lie within 6%. That assumes that a stronger kick never does less, which can fail where the atom runs into others or can take them with it. Where that seemed likely, a weaker kick was tried too.", "limits": "This is one site and one direction, and counts only the first flight. What leaves is taken to be neutral, and the electrons stay in their lowest state that was found. Their total spin is free to change, which a real flight may be too quick for, and would then cost more. There are no vibrations, which would spread the threshold, and no spin–orbit coupling, which would lower it for a heavy open-shell atom. It isn't the ion energy at which sputtering begins, since an ion passes on only part of its energy, and that has to be turned outwards.", "check_against_measurements": "Three thresholds in r²SCAN were checked against electron-beam damage. A threshold's largest part is the energy to free an atom, which was checked by 24 elements' cohesive energies, without zero-point or spin–orbit terms. In r²SCAN those are a mean of 0.36 eV (6%) off, and the differences between elements 0.51 eV (25%), of which 94% have the right sign. The three thresholds meet the marks that were set beforehand, and those differences miss theirs, of 20%. Neither check has a surface of this sort, so it's unchecked.", "slab": "Hf₃₂Br₄H₁₂O₆₈, over 106 Å². The slab was cut from the bulk crystal, with 4 trilayers, of which the lowest is held. Water was split on it, at places that were sought with the learned potential PET-MAD and ranked in r²SCAN+rVV10. Its back has the same ending, which is held too. The modified layer is the lowest, in r²SCAN+rVV10 in our DFT code, of those that learned potentials proposed after 8,516 trial structures. A plasma leaves a layer that is less ordered, and often thicker. Its lattice is r²SCAN+rVV10's, from our DFT code. Its free atoms were relaxed in r²SCAN in VASP, to a largest force of 0.04 eV/Å.", "threshold_in_r²SCAN": {"eV": 6.14, "between_eV": [6.038, 6.37], "found": "where the spare energy vanishes, by interpolation", "the_Br_leaves_just_above_it_as": "Br", "ratio_to_the_frozen_removal_energy": 1.13}, "doubts": ["Some of these results are doubtful; see the notes after them."], "the_kicked_atoms": {"about": "In r²SCAN, before the kick. Bonds are judged by distance, up to 1.25 times the covalent radii's sum, but none is counted between a compound's cations, and only one for an H on a non-metal. Bader's charges scatter by about 0.1 e between like atoms.", "kicked_mass_Da": 79.9, "depth_of_the_Br_under_the_highest_atom_Å": 0.87, "bonds_to_the_rest_Å": {"Br–Hf": [2.71, 2.76]}, "Bader_charges_e": {"the_kicked_Br": -0.65, "mean_of_the_atoms_that_hold_it": {"Hf": 2.54}}, "the_slab's_gap_on_these_k_points_eV": 4.1}, "frozen_removal_energy": {"about": "The energy to take the kicked atoms far away with every atom frozen, theirs and the slab's, as single points on the r²SCAN structure. The slab and the free atoms are each neutral, and each the lowest that a few starting spins led to. The other methods start from r²SCAN's electronic states, and only rVV10 has long-range dispersion. Nothing relaxes, so it's more than a desorption energy.", "eV": {"r²SCAN": 5.45, "r²SCAN+rVV10": 5.63, "PBEsol": 5.48, "RPBE": 4.81, "HSE06": 5.28}, "the_methods": "agree that it costs energy", "spread_eV": 0.82, "spread_%_of_r²SCAN's": 15.1, "moments_in_r²SCAN_μB": {"free Br": 1, "the slab that is left": 1.0}}, "trials_in_r²SCAN": [{"kick_eV": 6.038, "outcome": "Br comes clear, but would fall back", "after_fs": 138, "steps_calculated": 94, "highest_rise_Å": 3.4, "kinetic_energy_along_the_normal_eV": 1.02, "binding_that_remains_eV": 1.11, "spare_eV": -0.13, "gained_by_changes_of_spin_state_eV": 0.04, "drift_of_the_total_energy_%_of_the_kick": 0.7}, {"kick_eV": 6.37, "outcome": "Br leaves", "after_fs": 127, "steps_calculated": 93, "highest_rise_Å": 3.4, "kinetic_energy_along_the_normal_eV": 1.37, "binding_that_remains_eV": 1.04, "spare_eV": 0.3, "gained_by_changes_of_spin_state_eV": 0.04, "drift_of_the_total_energy_%_of_the_kick": 0.6}, {"kick_eV": 7.933, "outcome": "Br leaves", "after_fs": 100, "steps_calculated": 67, "highest_rise_Å": 3.38, "kinetic_energy_along_the_normal_eV": 2.89, "binding_that_remains_eV": 0.87, "spare_eV": 1.98, "drift_of_the_total_energy_%_of_the_kick": 0.4}], "the_slowest_flight_that_left": {"about": "In r²SCAN, after the kick of 6.37 eV. The rise, the kinetic energy and the pull are along the normal, for the centre of mass of the kicked atoms with any ligands that hung on them, less any that have broken away. Their moment is that within the PAW spheres, which hold only part of it.", "columns": ["fs", "rise_Å", "kinetic_energy_eV", "the_cell's_potential_energy_eV", "pull_back_eV_per_Å", "moment_μB"], "rows": [[13.3, 0.51, 5.72, 0.64, 2.05, 0.0], [28.3, 1.04, 4.54, 1.79, 2.24, 0.0], [43.3, 1.51, 3.56, 2.75, 1.93, 0.0], [61.3, 2.0, 2.71, 3.59, 1.51, 0.0], [82.3, 2.5, 2.06, 4.23, 1.12, 0.0], [106.3, 3.0, 1.58, 4.69, 0.79, 0.0]], "hardest_pull_eV_per_Å": 2.29, "at_a_rise_of_Å": 0.84, "as_Br_comes_clear": {"angle_from_the_normal_deg": 6, "kinetic_energy_of_its_sideways_motion_eV": 0.01, "kinetic_energy_of_the_slab_eV": 0.14, "largest_move_of_an_atom_of_the_slab_Å": 0.82}}, "least_energy_of_a_particle_that_could_give_the_kick": {"about": "By the kinematics of one elastic head-on collision, from the r²SCAN threshold. They hold only for one direct hit from behind the atom, as by an electron that has crossed a thin foil, and aren't thresholds for a plasma's ions.", "an_ion_eV": {"He": 33.8, "Ne": 9.53, "Ar": 6.91, "Kr": 6.14, "Xe": 6.52}, "an_electron_keV": 189.0}, "tests_of_the_method": {"The frozen removal energy in r²SCAN on a shifted 2×2 mesh": {"eV": 5.48, "difference_eV": 0.03, "difference_%": 0.5}}, "structure": {"about": "In Å, with atoms counted from 0.", "cell": [[10.179, 0.0, 0.0], [0.0, 10.368, 0.0], [0.0, 0.0, 26.4]], "symbols": ["H", "H", "H", "H", "O", "O", "O", "O", "H", "H", "H", "H", "O", "O", "O", "O", "O", "O", "O", "O", "Hf", "Hf", "Hf", "Hf", "Hf", "Hf", "Hf", "Hf", "O", "O", "O", "O", "O", "O", "O", "O", "O", "O", "O", "O", "Hf", "Hf", "Hf", "Hf", "O", "O", "O", "O", "O", "O", "O", "O", "Hf", "Hf", "Hf", "Hf", "O", "O", "O", "O", "O", "O", "O", "O", "Hf", "Hf", "Hf", "Hf", "O", "O", "O", "O", "H", "Br", "O", "O", "O", "O", "Hf", "Hf", "Hf", "Hf", "O", "O", "O", "O", "O", "O", "O", "O", "Hf", "Hf", "Hf", "Hf", "O", "O", "O", "O", "O", "O", "O", "O", "Hf", "Hf", "Hf", "Hf", "O", "O", "O", "O", "H", "Br", "H", "Br", "Br", "H"], "positions": [[8.379, 7.145, 2.0], [3.289, 7.146, 2.0], [3.292, 1.962, 2.0], [8.381, 1.962, 2.001], [8.919, 6.507, 2.472], [3.829, 6.508, 2.472], [8.92, 1.324, 2.473], [3.831, 1.323, 2.473], [0.564, 5.377, 2.64], [0.565, 0.193, 2.641], [5.654, 0.192, 2.641], [5.653, 5.374, 2.643], [9.429, 9.07, 2.774], [4.34, 9.07, 2.774], [9.429, 3.885, 2.775], [4.339, 3.886, 2.775], [1.187, 5.975, 3.099], [6.277, 0.791, 3.099], [1.188, 0.791, 3.1], [6.276, 5.973, 3.1], [2.993, 4.966, 3.691], [8.083, 4.966, 3.691], [2.994, 10.15, 3.691], [8.083, 10.15, 3.691], [10.158, 7.59, 3.924], [5.069, 7.59, 3.924], [10.158, 2.406, 3.924], [5.069, 2.406, 3.925], [1.733, 8.621, 4.218], [6.823, 8.621, 4.218], [6.823, 3.437, 4.218], [1.733, 3.438, 4.218], [3.592, 6.409, 5.028], [8.681, 6.409, 5.028], [3.591, 1.225, 5.029], [8.681, 1.225, 5.029], [4.03, 9.073, 5.303], [9.115, 3.884, 5.328], [0.814, 6.834, 5.826], [5.902, 1.655, 5.826], [7.549, 7.964, 6.187], [7.536, 2.782, 6.203], [4.725, 5.395, 6.648], [4.704, 0.219, 6.645], [6.415, 4.278, 6.935], [1.303, 9.463, 6.917], [8.243, 6.514, 7.585], [8.211, 1.343, 7.618], [3.616, 9.038, 7.85], [8.705, 3.855, 7.945], [0.403, 6.084, 8.484], [5.444, 0.905, 8.498], [2.053, 10.138, 8.814], [2.09, 4.987, 8.853], [9.382, 7.558, 9.204], [9.311, 2.34, 9.278], [0.915, 8.646, 9.538], [5.937, 3.497, 9.543], [2.789, 6.462, 10.161], [2.697, 1.22, 10.252], [8.32, 9.099, 10.392], [8.25, 3.933, 10.63], [10.179, 6.861, 11.097], [10.15, 1.593, 11.096], [6.774, 7.994, 11.461], [6.589, 2.831, 11.368], [9.054, 0.007, 11.791], [4.045, 5.434, 11.903], [5.496, 4.144, 12.239], [7.357, 6.282, 12.604], [8.086, 8.911, 12.934], [10.709, -0.895, 12.091], [6.953, 6.159, 13.484], [4.685, 6.293, 14.391], [-1.06, 9.073, 5.303], [4.026, 3.884, 5.328], [-4.276, 6.834, 5.826], [0.813, 1.655, 5.826], [2.46, 7.964, 6.187], [2.446, 2.783, 6.203], [-0.365, 5.395, 6.648], [-0.386, 0.219, 6.645], [1.326, 4.278, 6.935], [-3.787, 9.463, 6.917], [3.153, 6.514, 7.585], [3.121, 1.343, 7.618], [-1.474, 9.038, 7.85], [3.615, 3.855, 7.945], [-4.686, 6.084, 8.485], [0.354, 0.905, 8.498], [-3.037, 10.138, 8.814], [-3.0, 4.987, 8.853], [4.293, 7.558, 9.204], [4.222, 2.34, 9.278], [-4.174, 8.647, 9.538], [0.848, 3.497, 9.543], [-2.301, 6.462, 10.161], [-2.392, 1.22, 10.252], [3.231, 9.099, 10.392], [3.16, 3.932, 10.63], [5.09, 6.862, 11.097], [5.061, 1.593, 11.096], [1.685, 7.994, 11.461], [1.499, 2.831, 11.368], [3.964, 0.007, 11.791], [-1.044, 5.434, 11.903], [0.406, 4.144, 12.239], [2.268, 6.282, 12.604], [2.996, 8.911, 12.934], [5.619, -0.894, 12.092], [1.863, 6.159, 13.483], [-0.405, 6.294, 14.391], [3.465, 8.335, 13.567], [2.82, 1.837, 13.519], [7.91, 1.837, 13.519], [8.555, 8.336, 13.567]], "held_atoms": [0, 1, 2, 3, 4, 5, 6, 7, 8, 9, 10, 11, 12, 13, 14, 15, 16, 17, 18, 19, 20, 21, 22, 23, 24, 25, 26, 27, 28, 29, 30, 31, 32, 33, 34, 35], "kicked_atoms": [113], "direction_of_the_kick": [0, 0, 1], "moves_of_over_0.2_Å_by_the_end_of_the_trial_at_6.37_eV": {"O 101": [-0.09, 0.08, 0.16], "O 108": [-0.1, 0.2, 0.12], "H 112": [-0.51, 0.49, 0.41], "Br 113": [0.03, -0.12, 3.4]}}, "notes_on_the_results": {"doubts": ["At 6.038 eV much binding remained where the trajectory stopped, 1.11 eV (18% of the kick). That usually means that the fragment still shares charge with the slab, which r²SCAN exaggerates. Any further loss to the slab is neglected.", "At 6.37 eV much binding remained where the trajectory stopped, 1.04 eV (16% of the kick). That usually means that the fragment still shares charge with the slab, which r²SCAN exaggerates. Any further loss to the slab is neglected."]}, "run_times": ["r²SCAN relaxation in VASP (116 atoms): 677 s on 32 vCPUs (AMD EPYC).", "single point in VASP (r²SCAN), 7 runs (115 to 116 atoms): 92 to 992 s each on 32 vCPUs (AMD EPYC, Intel Xeon).", "single points of a free atom or molecule in VASP, in several spin states (r²SCAN) (1 atoms): 54 s on 16 vCPUs (AMD EPYC).", "a leg of a r²SCAN trajectory in VASP, 5 runs (116 atoms): 907 to 4,606 s each on 32 vCPUs (AMD EPYC, Intel Xeon).", "single points in VASP (r²SCAN, r²SCAN+rVV10, PBEsol, RPBE), 2 runs (115 to 116 atoms): 192 to 505 s each on 32 vCPUs (AMD EPYC).", "single points of a free atom or molecule in VASP, in several spin states (r²SCAN, r²SCAN+rVV10, PBEsol, RPBE) (1 atoms): 83 s on 16 vCPUs (AMD EPYC).", "r²SCAN single point in VASP, with Bader's charges by critic2 (116 atoms): 113 s on 32 vCPUs (Intel Xeon).", "single points in VASP (r²SCAN, HSE06), 2 runs (115 to 116 atoms): 728 to 1,849 s each on 32 vCPUs (AMD EPYC).", "single points of a free atom or molecule in VASP, in several spin states (r²SCAN, HSE06) (1 atoms): 62 s on 16 vCPUs (Intel Xeon)."]}